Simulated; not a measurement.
{"formula": "Na2SrGeS4", "space_group": "R3c", "property": "relaxed structure and ground state", "method": {"name": "vdW-DF3-opt2", "program": "VASP 6.6.1", "in_general": "The crystal is relaxed with density functional theory in VASP, a plane-wave PAW code, using vdW-DF3-opt2, a nonlocal van der Waals functional, with spin. DFT starts from a learned potential's guess (PET-MAD or PET-OMat) where that lies near the starting structure, and from the starting structure too where the guess goes far. A few collinear magnetic orders are tried wherever a moment survives, and the relaxation keeps the starting symmetry unless such an order lowers it. All this is at 0 K, for perfectly ordered crystals, without zero-point energy, spin–orbit coupling or a Hubbard U. VASP gives the energies, forces and stresses, and our own optimiser moves the atoms and the cell, with the stress corrected for the finite cutoff."}, "structure": {"cell": {"a": 23.465, "c": 6.924}, "sites": [["Na", "18b", 0.0061, 0.4642, 0], ["Na", "18b", 0.0677, 0.3577, 0.8134], ["Sr", "18b", 0.1447, 0.0094, 0.2736], ["Ge", "18b", -0.0002, 0.1897, 0.7758], ["S", "18b", 0.0023, 0.2541, 0.5296], ["S", "18b", 0.0075, 0.1034, 0.6779], ["S", "18b", 0.0758, 0.2525, 0.9919], ["S", "18b", 0.1866, 0.4261, 0.6127]], "relaxed_in": "vdW-DF3-opt2", "starting_structure": "a measured one from the Crystallography Open Database", "before_relaxation": {"space_group": "R3c", "cell": {"a": 23.543, "c": 6.946}, "sites": [["Na", "18b", 0.0043, 0.465, 0], ["Na", "18b", 0.0636, 0.3544, 0.8247], ["Sr", "18b", 0.1475, 0.0087, 0.2852], ["Ge", "18b", 0.0008, 0.1892, 0.7867], ["S", "18b", 0.0023, 0.2504, 0.5418], ["S", "18b", 0.0067, 0.1022, 0.6912], ["S", "18b", 0.0779, 0.2486, 0.9951], ["S", "18b", 0.1849, 0.4273, 0.6203]]}}, "values": {"volume_Å3_per_atom": 22.93, "density_g_per_cm3": 3.03, "formation_energy_eV_per_atom": -1.258, "band_gap_eV": 2.49, "least_direct_gap_eV": 2.49, "magnetic_order": "none"}, "measured": ["Measured at an unlisted temperature: a = 23.543 Å and c = 6.946 Å (Wu et al., Chemical Science, 2019; COD 1550650). The relaxed volume is 1.0% smaller. In the measured cell, the relaxed fractional coordinates put every atom within 0.13 Å of its measured place."], "notes_on_the_results": {"notes": ["Relaxed Na₂SrGeS₄: space group R3c, 48 atoms in the primitive cell, 22.93 Å³ per atom, 3.03 g/cm³", "Neighbours: Na1 has 6 S at 2.80 to 2.95 Å [NaS₆ octahedron, angles 78 to 101°]. Na2 has 6 S at 2.79 to 3.25 Å. Sr has 7 S at 2.98 to 3.20 Å. Ge has 4 S (2 at 2.23, 1 at 2.24 and 1 at 2.26 Å) [GeS₄ tetrahedron, angles 103 to 114°]. S1 has 1 Ge at 2.26 Å, 5 Na at 2.85 to 3.25 Å and 1 Sr at 3.20 Å. S2 has 1 Ge at 2.23 Å and 3 Sr (1 at 2.98, 1 at 2.99 and 1 at 3.02 Å). S3 has 1 Ge at 2.23 Å, 4 Na at 2.81 to 3.15 Å and 1 Sr at 3.14 Å. S4 has 1 Ge at 2.24 Å, 3 Na (1 at 2.79, 1 at 2.80 and 1 at 2.95 Å) and 2 Sr at 3.10 and 3.11 Å. The shortest Na–Na distance is 3.34 Å, Na–Ge 3.40 Å, Na–Sr 3.63 Å and Sr–Ge 3.64 Å.", "DFT ends in this structure both from the starting structure and from a learned potential's guess.", "Formation energy: −1.258 eV per atom, from bcc Na (space group Im-3m), fcc Sr (space group Fm-3m), Ge (space group Fd-3m) and orthorhombic S₈ (space group Fddd).", "Magnetism: no moments survive from a start with parallel spins.", "Band gap (vdW-DF3-opt2): 2.49 eV, direct, at Γ."]}, "run_times": {"this_calculation": ["The learned potential PET-MAD, first guess at the structure, which DFT may not use (48 atoms): 16 s on 4 vCPUs (Intel Xeon).", "VASP, vdW-DF3-opt2 single point, 3 runs (48 atoms): from 4.1 min (5 k-points, spin-polarised, light settings) to 6.8 min (20 k-points) on 32 vCPUs, summing to 15 min.", "The learned potential PET-OMat, finite-difference Hessian to precondition DFT's relaxation, 2 runs (48 atoms): 14 to 17 s each on 4 vCPUs (Intel Xeon).", "VASP, vdW-DF3-opt2 relaxation, 2 runs (48 atoms): 9.6 min (5 k-points, 3 steps) and 13 min (4 k-points, 5 steps) on 32 vCPUs (AMD EPYC).", "VASP, vdW-DF3-opt2 single point with band energies (48 atoms, 8 k-points, bands at 29 k-points): 17 min on 32 vCPUs (Intel Xeon).", "Together these used 29 vCPU-hours."]}}